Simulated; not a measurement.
{"formula": "SrIrSiO6", "space_group": "P312", "property": "band gap", "method": {"name": "HSE06, without phonons or spin–orbit coupling", "program": "dft", "known_error": "In our one test on a magnet of a 4d or 5d metal HSE06's gap was about 2 eV wider than the measured one, and in 44 magnetic insulators of 3d metals it missed by 0.7 eV on average."}, "notes": ["Whether the gap is direct is judged in the zone of the magnetic cell, which is twice as large as the crystal's primitive cell and folds its bands.", "Spin–orbit coupling, which is left out, may change this gap.", "The remaining notes are on the crystal's structure and ground state.", "The magnetic orders were compared without spin–orbit coupling, which is strong on Ir, and can change which is lowest.", "r²SCAN can choose the wrong magnetic order, or give one to a crystal that really has none."], "caution": "Some of these results are doubtful; see the notes after them.", "values": {"band_gap_eV": 1.67, "gap_type": "direct", "least_direct_gap_eV": 1.67, "band_gap_with_spin_orbit_eV": null}, "structure": {"cell": {"a": 4.951, "c": 5.405}, "sites": [["Sr", "1a", 0, 0, 0], ["Ir", "1d", "1/3", "2/3", 0.5], ["Si", "1f", "2/3", "1/3", 0.5], ["O", "6l", 0.386, 0.0212, 0.3124]], "relaxed_in": "r²SCAN", "starting_structure": "a calculated one from the Alexandria database"}, "ground_state": {"method": "r²SCAN", "program": "dft", "energy_above_hull_meV_per_atom": 76, "band_gap_eV": 0.48, "band_gap_with_spin_orbit_eV": 0.43, "magnetic_order": "antiferromagnetic"}, "notes_on_the_results": {"notes": ["HSE06 can hold up moments and open a false gap in a compound of a 4d or 5d metal that is really a metal, as many ruthenates and molybdates are.", "HSE06 with spin–orbit coupling isn't set up here for magnets. The change that the coupling makes in r²SCAN would leave a gap of 1.62 eV, but what it does to this partly filled shell there needn't hold in HSE06."]}, "run_times": {"this_property": ["HSE06 single point with band energies (18 atoms, 45 k-points, bands at 7 k-points, spin-polarised): 71 s on 16 vCPUs (AMD EPYC)."]}}